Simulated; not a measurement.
{"formula": "Gd(SO4)F", "space_group": "Pnma", "property": "lattice thermal conductivity", "of": {"temperature_K": 300}, "method": {"name": "the phonons' Boltzmann equation with three-phonon, four-phonon and isotope scattering but none by spins, and wave-like tunnelling between branches, on forces from r²SCAN", "program": "The DFT code, phono3py 4.13 and FourPhonon 1.3, with our own scripts for the force constants", "known_error": "Our test against measurement left out runs that failed such a check."}, "notes": ["The crystal is taken as perfectly ordered, and any mixing of its elements on one kind of site, as in a solid solution, would usually lower the conductivity, and greatly if their masses differ widely.", "The forces are those of the antiferromagnetic state that was calculated, at 0 K. Heat that the spins carry is left out, and so is their scattering of phonons. That scattering would lower the lattice's part, above all where the spins are disordered. In our test at 300 K, MnF₂, MnO and MnTe, and NiO and Fe₂O₃ with a U, came out at 0.7 to 1.4 times their measured conductivities, but Cr₂O₃ at 3.4 times.", "An element's sites are numbered in the order in which the structure lists them.", "Wavevectors q are in the reciprocal axes of the conventional cell.", "The remaining notes are on the crystal's structure and ground state.", "The gap in r²SCAN is typically 20 to 30% too narrow, by our tests.", "r²SCAN can choose the wrong magnetic order, or give one to a crystal that really has none."], "caution": "Some of these results are doubtful; see the notes after them.", "values": {"conductivity_W_per_m_K": null}, "structure": {"cell": {"a": 8.449, "b": 7.039, "c": 6.443}, "sites": [["Gd", "4c", 0.0532, 0.25, 0.1496], ["S", "4c", 0.4076, 0.25, 0.8127], ["O", "4c", 0.0177, 0.25, 0.5133], ["O", "4c", 0.243, 0.25, 0.8786], ["O", "8d", 0.0606, 0.5835, 0.1739], ["F", "4c", 0.2927, 0.25, 0.2986]], "relaxed_in": "r²SCAN", "starting_structure": "a calculated one from the Materials Project"}, "ground_state": {"method": "r²SCAN", "program": "dft", "energy_above_hull_meV_per_atom": 0, "magnetic_order": "antiferromagnetic", "kind_of_order_is_decided_in_this_method": false}, "notes_on_the_results": {"notes": ["The conductivity isn't settled, since the mesh of phonons is too coarse for it.", "The solution itself came to 1.81 W/(m K), as a mean over directions. That and the figures below may be far off, and count as no values. The force constants were fitted to the forces in 50 randomly displaced supercells, with Born charges found by perturbation theory with PBEsol, on the crystal as relaxed in that.", "By direction, the solution came to 2.43 W/(m K) along a, 1.36 along b and 1.63 along c.", "The heat capacity is 2.10 MJ/(m³ K). In displacements as large as classical thermal motion's, the cubic forces are 13% of the harmonic ones. The strongest bonds set that figure, which says little of a loosely held atom. Over all the modes, most of which carry little heat, the phonons' widths are on average 5.4% of their frequencies, and would be 2.5% without four-phonon scattering. Four-phonon collisions make 33% of the scattering of those that carry the heat.", "Half of the heat is carried by phonons below 61 cm⁻¹, and nine tenths below 248, in a spectrum that reaches 1274 and whose widest gap runs from 658 to 1000. Half is carried by free paths of over 8.6 nm, in modes that hold 1.2% of the heat capacity. Half is carried by phonons that are faster than 3.0 km/s, and half by those that live longer than 2.6 ps. These medians follow whichever modes still carry the heat, so more scattering can raise them.", "By frequency, in steps of 50 cm⁻¹ from zero, the shares of the heat are 30, 43, 11, 5, 2, 1, 0, 1 and 5%, with 3% above 450. By branch, counted from the lowest at each wavevector, the first 6 carry 22, 22, 12, 7, 5 and 1%, and the other 78 together 30%.", "These are the 8 modes with the largest shares of the heat on this mesh of 175 wavevectors, each with its number of equivalent wavevectors, its frequency, speed and lifetime, and their joint share: branch 1 at q = (0, 1/5, 1/7), ×4, 29 cm⁻¹, 3.0 km/s, 14 ps, 3.6%; branch 2 at q = (1/5, 1/5, 0), ×4, 51 cm⁻¹, 5.0 km/s, 4.7 ps, 3.4%; branch 2 at q = (0, 1/5, 1/7), ×4, 44 cm⁻¹, 3.9 km/s, 6.3 ps, 2.7%; branch 4 at q = (1/5, 0, 0), ×2, 52 cm⁻¹, 6.3 km/s, 4.5 ps, 2.6%; branch 2 at q = (1/5, 0, 0), ×2, 26 cm⁻¹, 3.3 km/s, 17 ps, 2.6%; branch 2 at q = (0, 0, 1/7), ×2, 26 cm⁻¹, 3.5 km/s, 16 ps, 2.5%; branch 1 at q = (1/5, 1/5, 0), ×4, 34 cm⁻¹, 2.8 km/s, 10 ps, 2.3%; branch 3 at q = (1/5, 0, 1/7), ×4, 39 cm⁻¹, 3.5 km/s, 7.0 ps, 2.2%. The modes nearest Γ also stand for the longer waves that the mesh misses, so their shares, and those of the lowest frequencies, depend on the mesh. The four-phonon rates are sampled at random, so the lifetime and share of a mode that is scattered mostly that way can be far off.", "It would be 58% higher without four-phonon scattering, 1% higher with one isotope of each element, and the same by relaxation times, which treat every collision as resisting the flow. Tunnelling between modes gives 20% of it, or 0.37 W/(m K), which is left out of the shares of the heat above. Our own correction for the longest sound waves, which phono3py's mesh samples poorly, gives 12% of the conductivity. In grains of 100 nm, whose walls scatter every phonon, it is 1.60 W/(m K), or 88% as much. That includes 0.37 W/(m K) of tunnelling, which was calculated again with the walls' scattering added to the modes' widths. Of the heat in those grains, tunnelling aside, half is carried below 64 cm⁻¹ and nine tenths below 385, and the lowest three branches carry 52%. With tunnelling, the conductivity within such a grain is 2.19 W/(m K) along a, 1.22 along b and 1.40 along c. Tunnelling isn't calculated again for the mean values without four-phonon scattering and with one isotope of each element, but is held at 0.37 W/(m K).", "By the fitted force constants, the lowest optical mode at Γ is 41 cm⁻¹, moving the atoms mostly along b, with 52% of its kinetic energy on Gd, 34% on O (17% on O2 and 11% on O3) and 13% on S; and the lowest mode of the waves that double the cell, at q = (1/2, 0, 0), is 25 cm⁻¹, moving the atoms mostly along b, with 55% of its kinetic energy on Gd, 30% on O (12% on O3 and 11% on O1) and 13% on S. Under 40 cm⁻¹ the fit can be off by tens of cm⁻¹, and can hide a weak instability. A mode can be low because its atoms are heavy, so these shares needn't show which atom is held most loosely.", "At 300 K its phonons are strongly damped. Heat then also shifts their frequencies, which is left out, and can change the value by a third or more. The widths and the four-phonon share may be too high, and the conductivity too low, since the crystal has stiff bonds, with phonons up to 1274 cm⁻¹, and where such bonds swing, as in a molecular ion, this method can overstate four-phonon scattering.", "A separate calculation of its harmonic spectrum, by frozen waves, found no imaginary mode at its own wavevectors.", "The remaining notes are on the crystal's structure and ground state.", "The magnetic order is undecided, since the lowest states are too close to rank with confidence.", "The gap depends on the order: in r²SCAN and on the same k-points, another state, with a net moment of 3.5 μB per formula unit, has a gap that is 0.07 eV narrower."]}, "run_times": {"this_property": ["Drawing of randomly displaced supercells: 3 s on 4 vCPUs (AMD EPYC).", "r²SCAN single point, 54 runs (spin-polarised): from 17 s (84 atoms, 4 k-points) to 96 s (140 atoms, 6 k-points) on 16 vCPUs (AMD EPYC), summing to 38 min.", "PBEsol single point (28 atoms, 36 k-points, spin-polarised): 36 s on 4 vCPUs (AMD EPYC).", "PBEsol single point (28 atoms, 96 k-points, spin-polarised): 22 s on 16 vCPUs (AMD EPYC).", "PBEsol relaxation (28 atoms, 36 k-points, spin-polarised, 6 steps): 22 s on 16 vCPUs (AMD EPYC).", "PBEsol single point with band energies, 2 runs (28 atoms, 96 k-points, spin-polarised): 31 s (bands at 14 k-points) and 56 s (bands at 66 k-points) on 16 vCPUs (AMD EPYC).", "PBEsol DFPT permittivity and Born charges with their ground state (28 atoms, 36 k-points, further k-points of its own for the field's response, spin-polarised): 71 s on 16 vCPUs (AMD EPYC).", "phono3py and FourPhonon, phonon Boltzmann transport with three-phonon scattering and randomly sampled four-phonon processes, after a fit of force constants to given forces (28 atoms, 175 three-phonon q-points): 4.2 min on 16 vCPUs (AMD EPYC).", "Together these used 12 vCPU-hours."]}}